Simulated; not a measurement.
{"material": "amorphous Ga₀.₈Nb₀.₂O₁.₇ on GaN", "family": "amorphous insulators on GaN and silicon carbide", "design": {"channel": "GaN", "host": "Ga", "guest": "Nb", "share": 0.2, "nitrogen": 0}, "what": "one periodic stack of amorphous Ga₀.₈Nb₀.₂O₁.₇ and GaN(0001), with two interfaces", "formula": "Ga157Nb9H18N120O87", "method": "Quenched from the melt with the learned potential PET-MAD, and partly relaxed in r²SCAN with the channel's inner planes held. The barriers use this stack's line-up, HSE06 edges for the channel, and dielectric-dependent PBE0 edges for the vibrating glass. The channel is two mirrored halves, whose backs are capped with hydrogen and face each other across a gap.", "check_against_measurements": {"summary": "Barriers for holes were compared with 18 photoemission values from three groups, mostly of simple oxides on GaN. A change of insulator within one group's values was 0.63 eV off, against 1.03 eV for predicting no change, but among the metal oxides alone it was hardly better than predicting no change. Barriers for electrons failed the same check (1.6 eV off, no better than no change), and oxynitrides, the interface's own dipole and the other properties are unchecked.", "properties": {"barrier for holes": {"bar": "missed, with an error in a change of 0.63 eV, where 0.5 was allowed and predicting no change gives 1.03", "least_change_taken_as_resolved": "0.65 eV"}}, "failed": {"barrier for electrons": "an error in a change of 1.63 eV, against a bar of 0.50 and 1.60 for predicting no change"}}, "known_limit": "Against 12 measured cases on GaN and SiC, ten of this method's conduction edges were within about 0.8 eV, as often high as low. MgO's was about 3 eV too low, and that of an oxide of Al and Ti 1.5 eV too high. So a change in the barrier for electrons between insulators was no better than predicting none.", "caveats": ["By our own rule, a cell is partly crystallised if its cations' strongest Bragg peak is over half a perfect crystal's. Glassy ones have 0.15 to 0.4 of it, and some lie between.", "The hybrid's gaps of these glasses can miss those of real films by about 2 eV either way. Silica's is 9.9 eV against a measured 8.9 (Afanas'ev and Stesmans, 2000), and MgO's barriers on GaN are 2.3 eV for holes and 0.1 for electrons, against a measured 1.2 and 2.8 (Supardan and colleagues, 2019)."], "against_photoemission": "This very pair wasn't compared. In the check's Ga₂O₃ on GaN, the insulator's conduction edge over the channel's valence edge is 0.38 eV below one group's measured value, and the barrier for holes is within 0.1 eV of one group's measured value. This design may miss by another amount.", "quench_ps": 13.8, "partly_crystallised": false, "strongest_bragg_peak_of_the_cations": 0.196, "barriers_ev": {"electrons": 1.452, "holes": 0.8}, "r2scan_gap_at_one_k_point_ev": 1.897, "largest_force_left_ev_angstrom": 0.117, "structure_from_learned_potential": {"lattice_angstrom": [[9.567, 5.524, 0.0], [-9.567, 5.524, 0.0], [0.0, 0.0, 47.745]], "sites_fractional": [["Ga", 0.9977, 0.4951, 0.5861], ["Ga", 0.1793, 0.8361, 0.59], ["Ga", 0.9986, 0.9958, 0.5895], ["Ga", 0.1652, 0.3304, 0.5874], ["Ga", 0.3326, 0.6597, 0.5878], ["Ga", 0.3409, 0.167, 0.5901], ["Ga", 0.5, 0.4941, 0.5884], ["Ga", 0.6646, 0.8272, 0.5854], ["Ga", 0.5064, 0.0015, 0.5838], ["Ga", 0.6622, 0.3306, 0.5873], ["Ga", 0.8352, 0.6664, 0.586], ["Ga", 0.8286, 0.1599, 0.5872], ["N", 0.1665, 0.6642, 0.5752], ["N", 0.3368, 0.0012, 0.5738], ["N", 0.1676, 0.1618, 0.5768], ["N", 0.3334, 0.4949, 0.574], ["N", 0.4978, 0.8277, 0.5736], ["N", 0.498, 0.3306, 0.5734], ["N", 0.6659, 0.6614, 0.5739], ["N", 0.8338, 0.9948, 0.574], ["N", 0.6719, 0.1716, 0.5724], ["N", 0.8328, 0.4991, 0.5739], ["N", 0.0076, 0.8335, 0.5759], ["N", 0.9984, 0.3282, 0.5739], ["Ga", 0.1669, 0.6671, 0.5338], ["Ga", 0.333, 0.0006, 0.5333], ["Ga", 0.1674, 0.1658, 0.5344], ["Ga", 0.3336, 0.4993, 0.5334], ["Ga", 0.4992, 0.832, 0.5327], ["Ga", 0.4993, 0.3326, 0.5333], ["Ga", 0.6659, 0.665, 0.533], ["Ga", 0.8341, 0.9998, 0.5332], ["Ga", 0.6682, 0.1685, 0.5324], ["Ga", 0.8328, 0.4994, 0.5331], ["Ga", 0.002, 0.834, 0.534], ["Ga", 0.9998, 0.3325, 0.5332], ["N", 0.0, 0.5, 0.5199], ["N", 0.1667, 0.8333, 0.5199], ["N", 0.0, 0.0, 0.5199], ["N", 0.1667, 0.3333, 0.5199], ["N", 0.3333, 0.6667, 0.5199], ["N", 0.3333, 0.1667, 0.5199], ["N", 0.5, 0.5, 0.5199], ["N", 0.6667, 0.8333, 0.5199], ["N", 0.5, 0.0, 0.5199], ["N", 0.6667, 0.3333, 0.5199], ["N", 0.8333, 0.6667, 0.5199], ["N", 0.8333, 0.1667, 0.5199], ["Ga", 0.0, 0.5, 0.4789], ["Ga", 0.1667, 0.8333, 0.4789], ["Ga", 0.0, 0.0, 0.4789], ["Ga", 0.1667, 0.3333, 0.4789], ["Ga", 0.3333, 0.6667, 0.4789], ["Ga", 0.3333, 0.1667, 0.4789], ["Ga", 0.5, 0.5, 0.4789], ["Ga", 0.6667, 0.8333, 0.4789], ["Ga", 0.5, 0.0, 0.4789], ["Ga", 0.6667, 0.3333, 0.4789], ["Ga", 0.8333, 0.6667, 0.4789], ["Ga", 0.8333, 0.1667, 0.4789], ["N", 0.1667, 0.6667, 0.4655], ["N", 0.3333, 1.0, 0.4655], ["N", 0.1667, 0.1667, 0.4655], ["N", 0.3333, 0.5, 0.4655], ["N", 0.5, 0.8333, 0.4655], ["N", 0.5, 0.3333, 0.4655], ["N", 0.6667, 0.6667, 0.4655], ["N", 0.8333, 1.0, 0.4655], ["N", 0.6667, 0.1667, 0.4655], ["N", 0.8333, 0.5, 0.4655], ["N", 0.0, 0.8333, 0.4655], ["N", 1.0, 0.3333, 0.4655], ["Ga", 0.1667, 0.6667, 0.4245], ["Ga", 0.3333, 1.0, 0.4245], ["Ga", 0.1667, 0.1667, 0.4245], ["Ga", 0.3333, 0.5, 0.4245], ["Ga", 0.5, 0.8333, 0.4245], ["Ga", 0.5, 0.3333, 0.4245], ["Ga", 0.6667, 0.6667, 0.4245], ["Ga", 0.8333, 1.0, 0.4245], ["Ga", 0.6667, 0.1667, 0.4245], ["Ga", 0.8333, 0.5, 0.4245], ["Ga", 0.0, 0.8333, 0.4245], ["Ga", 1.0, 0.3333, 0.4245], ["N", 0.0, 0.5, 0.4111], ["N", 0.1667, 0.8333, 0.4111], ["N", 0.0, 0.0, 0.4111], ["N", 0.1667, 0.3333, 0.4111], ["N", 0.3333, 0.6667, 0.4111], ["N", 0.3333, 0.1667, 0.4111], ["N", 0.5, 0.5, 0.4111], ["N", 0.6667, 0.8333, 0.4111], ["N", 0.5, 0.0, 0.4111], ["N", 0.6667, 0.3333, 0.4111], ["N", 0.8333, 0.6667, 0.4111], ["N", 0.8333, 0.1667, 0.4111], ["Ga", 0.0, 0.5, 0.3701], ["Ga", 0.1667, 0.8333, 0.3701], ["Ga", 0.0, 0.0, 0.3701], ["Ga", 0.1667, 0.3333, 0.3701], ["Ga", 0.3333, 0.6667, 0.3701], ["Ga", 0.3333, 0.1667, 0.3701], ["Ga", 0.5, 0.5, 0.3701], ["Ga", 0.6667, 0.8333, 0.3701], ["Ga", 0.5, 0.0, 0.3701], ["Ga", 0.6667, 0.3333, 0.3701], ["Ga", 0.8333, 0.6667, 0.3701], ["Ga", 0.8333, 0.1667, 0.3701], ["N", 0.1667, 0.6667, 0.3567], ["N", 0.3333, 1.0, 0.3567], ["N", 0.1667, 0.1667, 0.3567], ["N", 0.3333, 0.5, 0.3567], ["N", 0.5, 0.8333, 0.3567], ["N", 0.5, 0.3333, 0.3567], ["N", 0.6667, 0.6667, 0.3567], ["N", 0.8333, 1.0, 0.3567], ["N", 0.6667, 0.1667, 0.3567], ["N", 0.8333, 0.5, 0.3567], ["N", 0.0, 0.8333, 0.3567], ["N", 1.0, 0.3333, 0.3567], ["H", 0.3333, 1.0, 0.3353], ["H", 0.1667, 0.1667, 0.3353], ["H", 0.3333, 0.5, 0.3353], ["H", 0.5, 0.8333, 0.3353], ["H", 0.6667, 0.6667, 0.3353], ["H", 0.6667, 0.1667, 0.3353], ["H", 0.8333, 0.5, 0.3353], ["H", 0.0, 0.8333, 0.3353], ["H", 1.0, 0.3333, 0.3353], ["Ga", 0.0022, 0.5, 0.0009], ["Ga", 0.1684, 0.8315, 0.0018], ["Ga", 0.0006, 0.9953, 0.0019], ["Ga", 0.1654, 0.3291, 0.0002], ["Ga", 0.3446, 0.6725, 0.9977], ["Ga", 0.3338, 0.1631, 0.9992], ["Ga", 0.5003, 0.5001, 0.0004], ["Ga", 0.672, 0.8349, 0.0026], ["Ga", 0.5034, 0.004, 0.001], ["Ga", 0.6678, 0.3369, 0.9982], ["Ga", 0.8309, 0.664, 0.0009], ["Ga", 0.8317, 0.1675, 0.9991], ["N", 0.1733, 0.665, 0.0129], ["N", 0.3346, 0.9996, 0.0138], ["N", 0.1694, 0.1652, 0.0135], ["N", 0.3319, 0.4995, 0.0121], ["N", 0.5049, 0.8385, 0.0139], ["N", 0.4984, 0.3307, 0.0126], ["N", 0.6658, 0.6647, 0.0149], ["N", 0.8383, 0.006, 0.0139], ["N", 0.6689, 0.1716, 0.0131], ["N", 0.835, 0.4991, 0.0134], ["N", 0.9998, 0.8276, 0.0145], ["N", 0.9997, 0.3317, 0.013], ["Ga", 0.1682, 0.6662, 0.0541], ["Ga", 0.3337, 0.0005, 0.0546], ["Ga", 0.1677, 0.1668, 0.0544], ["Ga", 0.3332, 0.5004, 0.0537], ["Ga", 0.5, 0.8337, 0.0545], ["Ga", 0.4999, 0.3327, 0.0538], ["Ga", 0.6666, 0.666, 0.0551], ["Ga", 0.8343, 0.0017, 0.0547], ["Ga", 0.6674, 0.168, 0.0541], ["Ga", 0.8332, 0.4995, 0.0543], ["Ga", 0.9997, 0.8321, 0.055], ["Ga", 0.9997, 0.3328, 0.0542], ["N", 0.0, 0.5, 0.0678], ["N", 0.1667, 0.8333, 0.0678], ["N", 0.0, 0.0, 0.0678], ["N", 0.1667, 0.3333, 0.0678], ["N", 0.3333, 0.6667, 0.0678], ["N", 0.3333, 0.1667, 0.0678], ["N", 0.5, 0.5, 0.0678], ["N", 0.6667, 0.8333, 0.0678], ["N", 0.5, 0.0, 0.0678], ["N", 0.6667, 0.3333, 0.0678], ["N", 0.8333, 0.6667, 0.0678], ["N", 0.8333, 0.1667, 0.0678], ["Ga", 0.0, 0.5, 0.1088], ["Ga", 0.1667, 0.8333, 0.1088], ["Ga", 0.0, 0.0, 0.1088], ["Ga", 0.1667, 0.3333, 0.1088], ["Ga", 0.3333, 0.6667, 0.1088], ["Ga", 0.3333, 0.1667, 0.1088], ["Ga", 0.5, 0.5, 0.1088], ["Ga", 0.6667, 0.8333, 0.1088], ["Ga", 0.5, 0.0, 0.1088], ["Ga", 0.6667, 0.3333, 0.1088], ["Ga", 0.8333, 0.6667, 0.1088], ["Ga", 0.8333, 0.1667, 0.1088], ["N", 0.1667, 0.6667, 0.1222], ["N", 0.3333, 1.0, 0.1222], ["N", 0.1667, 0.1667, 0.1222], ["N", 0.3333, 0.5, 0.1222], ["N", 0.5, 0.8333, 0.1222], ["N", 0.5, 0.3333, 0.1222], ["N", 0.6667, 0.6667, 0.1222], ["N", 0.8333, 1.0, 0.1222], ["N", 0.6667, 0.1667, 0.1222], ["N", 0.8333, 0.5, 0.1222], ["N", 0.0, 0.8333, 0.1222], ["N", 1.0, 0.3333, 0.1222], ["Ga", 0.1667, 0.6667, 0.1632], ["Ga", 0.3333, 1.0, 0.1632], ["Ga", 0.1667, 0.1667, 0.1632], ["Ga", 0.3333, 0.5, 0.1632], ["Ga", 0.5, 0.8333, 0.1632], ["Ga", 0.5, 0.3333, 0.1632], ["Ga", 0.6667, 0.6667, 0.1632], ["Ga", 0.8333, 1.0, 0.1632], ["Ga", 0.6667, 0.1667, 0.1632], ["Ga", 0.8333, 0.5, 0.1632], ["Ga", 0.0, 0.8333, 0.1632], ["Ga", 1.0, 0.3333, 0.1632], ["N", 0.0, 0.5, 0.1766], ["N", 0.1667, 0.8333, 0.1766], ["N", 0.0, 0.0, 0.1766], ["N", 0.1667, 0.3333, 0.1766], ["N", 0.3333, 0.6667, 0.1766], ["N", 0.3333, 0.1667, 0.1766], ["N", 0.5, 0.5, 0.1766], ["N", 0.6667, 0.8333, 0.1766], ["N", 0.5, 0.0, 0.1766], ["N", 0.6667, 0.3333, 0.1766], ["N", 0.8333, 0.6667, 0.1766], ["N", 0.8333, 0.1667, 0.1766], ["Ga", 0.0, 0.5, 0.2176], ["Ga", 0.1667, 0.8333, 0.2176], ["Ga", 0.0, 0.0, 0.2176], ["Ga", 0.1667, 0.3333, 0.2176], ["Ga", 0.3333, 0.6667, 0.2176], ["Ga", 0.3333, 0.1667, 0.2176], ["Ga", 0.5, 0.5, 0.2176], ["Ga", 0.6667, 0.8333, 0.2176], ["Ga", 0.5, 0.0, 0.2176], ["Ga", 0.6667, 0.3333, 0.2176], ["Ga", 0.8333, 0.6667, 0.2176], ["Ga", 0.8333, 0.1667, 0.2176], ["N", 0.1667, 0.6667, 0.231], ["N", 0.3333, 1.0, 0.231], ["N", 0.1667, 0.1667, 0.231], ["N", 0.3333, 0.5, 0.231], ["N", 0.5, 0.8333, 0.231], ["N", 0.5, 0.3333, 0.231], ["N", 0.6667, 0.6667, 0.231], ["N", 0.8333, 1.0, 0.231], ["N", 0.6667, 0.1667, 0.231], ["N", 0.8333, 0.5, 0.231], ["N", 0.0, 0.8333, 0.231], ["N", 1.0, 0.3333, 0.231], ["H", 0.3333, 1.0, 0.2524], ["H", 0.1667, 0.1667, 0.2524], ["H", 0.3333, 0.5, 0.2524], ["H", 0.5, 0.8333, 0.2524], ["H", 0.6667, 0.6667, 0.2524], ["H", 0.6667, 0.1667, 0.2524], ["H", 0.8333, 0.5, 0.2524], ["H", 0.0, 0.8333, 0.2524], ["H", 1.0, 0.3333, 0.2524], ["O", 0.8558, 0.5979, 0.8465], ["Nb", 0.5702, 0.7724, 0.9365], ["O", 0.0829, 0.4253, 0.7235], ["O", 0.5131, 0.5097, 0.962], ["O", 0.6624, 0.817, 0.6245], ["O", 0.9987, 0.7482, 0.9213], ["O", 0.8825, 0.9487, 0.9179], ["O", 0.7363, 0.3719, 0.7987], ["Nb", 0.6797, 0.9132, 0.7111], ["O", 0.8794, 0.2953, 0.764], ["O", 0.0089, 0.319, 0.9082], ["O", 0.963, 0.4641, 0.6249], ["Ga", 0.1289, 0.5093, 0.689], ["O", 0.2692, 0.7524, 0.8004], ["Nb", 0.8199, 0.8165, 0.6481], ["O", 0.506, 0.0416, 0.9625], ["O", 0.0242, 0.8963, 0.7468], ["Ga", 0.8552, 0.448, 0.8294], ["O", 0.1969, 0.8234, 0.9635], ["Ga", 0.7284, 0.8402, 0.7986], ["Ga", 0.8928, 0.717, 0.7597], ["O", 0.513, 0.1625, 0.6711], ["O", 0.048, 0.5045, 0.826], ["Ga", 0.1574, 0.6492, 0.7703], ["O", 0.5179, 0.4222, 0.9068], ["Nb", 0.6427, 0.5017, 0.9378], ["O", 0.1923, 0.6291, 0.9193], ["Ga", 0.9965, 0.9895, 0.889], ["Ga", 0.1658, 0.6982, 0.8347], ["Ga", 0.9558, 0.0266, 0.7474], ["O", 0.5525, 0.7964, 0.803], ["Ga", 0.2139, 0.9326, 0.7438], ["Ga", 0.9986, 0.3341, 0.9445], ["O", 0.2797, 0.4103, 0.8718], ["O", 0.4433, 0.6814, 0.8998], ["Ga", 0.1987, 0.3912, 0.7467], ["O", 0.4768, 0.4694, 0.6265], ["O", 0.1482, 0.3393, 0.6264], ["O", 0.2678, 0.361, 0.8125], ["O", 0.2012, 0.7653, 0.7413], ["O", 0.447, 0.8846, 0.6629], ["Ga", 0.322, 0.4613, 0.6439], ["O", 0.5574, 0.0328, 0.6207], ["O", 0.622, 0.0488, 0.716], ["O", 0.1274, 0.6518, 0.6723], ["O", 0.976, 0.8392, 0.8695], ["O", 0.1176, 0.6831, 0.8732], ["Ga", 0.9068, 0.7728, 0.8312], ["O", 0.737, 0.9255, 0.6712], ["O", 0.8631, 0.7638, 0.681], ["Ga", 0.1288, 0.2819, 0.8897], ["O", 0.4439, 0.289, 0.8015], ["O", 0.3055, 0.1297, 0.9595], ["Ga", 0.9078, 0.27, 0.7134], ["Ga", 0.9937, 0.0864, 0.829], ["O", 0.171, 0.4895, 0.7756], ["O", 0.8967, 0.1037, 0.7191], ["Nb", 0.5152, 0.3405, 0.6603], ["O", 0.3259, 0.6311, 0.626], ["O", 0.1328, 0.2052, 0.7591], ["O", 0.8339, 0.1432, 0.6255], ["Ga", 0.9421, 0.6669, 0.8844], ["O", 0.0187, 0.9724, 0.9644], ["Ga", 0.4414, 0.5582, 0.7037], ["O", 0.956, 0.5854, 0.7704], ["Ga", 0.0797, 0.666, 0.9413], ["O", 0.7643, 0.3233, 0.858], ["O", 0.8213, 0.1958, 0.9595], ["O", 0.4096, 0.0237, 0.8202], ["O", 0.6629, 0.371, 0.9603], ["O", 0.8191, 0.6578, 0.9623], ["O", 0.6136, 0.9432, 0.9219], ["Ga", 0.7387, 0.5826, 0.6988], ["O", 0.8449, 0.905, 0.8307], ["O", 0.5889, 0.2463, 0.7564], ["O", 0.3837, 0.1669, 0.6275], ["Ga", 0.2299, 0.9695, 0.8098], ["Nb", 0.6398, 0.3329, 0.8824], ["Ga", 0.1443, 0.1353, 0.9461], ["Ga", 0.8301, 0.5011, 0.6395], ["O", 0.3467, 0.3199, 0.6672], ["O", 0.1457, 0.08, 0.8153], ["O", 0.2485, 0.8596, 0.6269], ["O", 0.6595, 0.3643, 0.625], ["O", 0.7065, 0.8435, 0.9652], ["O", 0.126, 0.2847, 0.9619], ["Nb", 0.7914, 0.4002, 0.7574], ["Ga", 0.8848, 0.82, 0.9404], ["O", 0.9675, 0.9547, 0.629], ["O", 0.4923, 0.2868, 0.8582], ["O", 0.544, 0.5562, 0.8493], ["O", 0.3008, 0.5318, 0.6779], ["O", 0.8466, 0.0101, 0.7791], ["Nb", 0.5396, 0.1778, 0.7156], ["Ga", 0.4317, 0.3876, 0.8333], ["O", 0.7711, 0.853, 0.7346], ["O", 0.7499, 0.466, 0.673], ["O", 0.1602, 0.1444, 0.9086], ["O", 0.0121, 0.4974, 0.9616], ["Ga", 0.5437, 0.1915, 0.7981], ["O", 0.6347, 0.0849, 0.8], ["Ga", 0.1274, 0.4037, 0.8105], ["O", 0.781, 0.5084, 0.9022], ["Ga", 0.4128, 0.0266, 0.643], ["O", 0.3407, 0.9153, 0.9104], ["O", 0.7793, 0.3286, 0.7191], ["O", 0.0827, 0.8013, 0.8196], ["Ga", 0.6587, 0.1133, 0.9369], ["O", 0.6133, 0.2013, 0.9098], ["O", 0.4157, 0.7103, 0.9611], ["Ga", 0.9726, 0.3044, 0.6395], ["Ga", 0.3343, 0.9849, 0.9453], ["Nb", 0.3075, 0.7518, 0.8923], ["O", 0.3545, 0.054, 0.7201], ["O", 0.3719, 0.456, 0.7344], ["Ga", 0.4577, 0.8804, 0.8147], ["O", 0.2808, 0.05, 0.7744], ["O", 0.6747, 0.6858, 0.9219], ["O", 0.9754, 0.3359, 0.6764], ["O", 0.0166, 0.1317, 0.8658], ["Ga", 0.4585, 0.5315, 0.8829], ["Ga", 0.8136, 0.1517, 0.7899], ["Ga", 0.6179, 0.9398, 0.644], ["O", 0.3546, 0.7851, 0.8517], ["O", 0.9658, 0.2273, 0.8147], ["Ga", 0.279, 0.7349, 0.6501], ["O", 0.5811, 0.5654, 0.681], ["O", 0.8305, 0.6662, 0.626], ["Ga", 0.2583, 0.2116, 0.7872], ["O", 0.5403, 0.3383, 0.7038], ["O", 0.5156, 0.7495, 0.7106], ["O", 0.7768, 0.5696, 0.7357], ["O", 0.811, 0.7288, 0.7925]]}, "structure_after_r2scan": {"lattice_angstrom": [[9.567, 5.524, 0.0], [-9.567, 5.524, 0.0], [0.0, 0.0, 47.745]], "sites_fractional": [["Ga", 0.9962, 0.4979, 0.5861], ["Ga", 0.1769, 0.8389, 0.5893], ["Ga", 0.9964, 0.998, 0.59], ["Ga", 0.1648, 0.3345, 0.5881], ["Ga", 0.3321, 0.6629, 0.5878], ["Ga", 0.3398, 0.1694, 0.5897], ["Ga", 0.4999, 0.4974, 0.5883], ["Ga", 0.6635, 0.8298, 0.5859], ["Ga", 0.5064, 0.0034, 0.5846], ["Ga", 0.6627, 0.3334, 0.5872], ["Ga", 0.8341, 0.6698, 0.5861], ["Ga", 0.8306, 0.1637, 0.5872], ["N", 0.1658, 0.6668, 0.5751], ["N", 0.3375, 0.0039, 0.5739], ["N", 0.1663, 0.1649, 0.5772], ["N", 0.3329, 0.4979, 0.5742], ["N", 0.4976, 0.8304, 0.5736], ["N", 0.4978, 0.3332, 0.5734], ["N", 0.6654, 0.6645, 0.5738], ["N", 0.8325, 0.9965, 0.574], ["N", 0.6708, 0.1726, 0.5729], ["N", 0.8319, 0.5022, 0.5737], ["N", 0.0065, 0.8367, 0.5757], ["N", 0.9994, 0.3326, 0.5737], ["Ga", 0.1668, 0.6672, 0.5338], ["Ga", 0.3335, 0.001, 0.5334], ["Ga", 0.1669, 0.1663, 0.5347], ["Ga", 0.3334, 0.4996, 0.5336], ["Ga", 0.4994, 0.8325, 0.5329], ["Ga", 0.4994, 0.3331, 0.5333], ["Ga", 0.6658, 0.6656, 0.5331], ["Ga", 0.8338, 0.9998, 0.5334], ["Ga", 0.668, 0.1684, 0.5327], ["Ga", 0.8327, 0.5, 0.5331], ["Ga", 0.0017, 0.8345, 0.534], ["Ga", 0.0001, 0.3331, 0.5332], ["N", 0.0, 0.5, 0.5199], ["N", 0.1667, 0.8333, 0.5199], ["N", 0.0, 0.0, 0.5199], ["N", 0.1667, 0.3333, 0.5199], ["N", 0.3333, 0.6667, 0.5199], ["N", 0.3333, 0.1667, 0.5199], ["N", 0.5, 0.5, 0.5199], ["N", 0.6667, 0.8333, 0.5199], ["N", 0.5, 0.0, 0.5199], ["N", 0.6667, 0.3333, 0.5199], ["N", 0.8333, 0.6667, 0.5199], ["N", 0.8333, 0.1667, 0.5199], ["Ga", 0.0, 0.5, 0.4789], ["Ga", 0.1667, 0.8333, 0.4789], ["Ga", 0.0, 0.0, 0.4789], ["Ga", 0.1667, 0.3333, 0.4789], ["Ga", 0.3333, 0.6667, 0.4789], ["Ga", 0.3333, 0.1667, 0.4789], ["Ga", 0.5, 0.5, 0.4789], ["Ga", 0.6667, 0.8333, 0.4789], ["Ga", 0.5, 0.0, 0.4789], ["Ga", 0.6667, 0.3333, 0.4789], ["Ga", 0.8333, 0.6667, 0.4789], ["Ga", 0.8333, 0.1667, 0.4789], ["N", 0.1667, 0.6667, 0.4655], ["N", 0.3333, 1.0, 0.4655], ["N", 0.1667, 0.1667, 0.4655], ["N", 0.3333, 0.5, 0.4655], ["N", 0.5, 0.8333, 0.4655], ["N", 0.5, 0.3333, 0.4655], ["N", 0.6667, 0.6667, 0.4655], ["N", 0.8333, 1.0, 0.4655], ["N", 0.6667, 0.1667, 0.4655], ["N", 0.8333, 0.5, 0.4655], ["N", 0.0, 0.8333, 0.4655], ["N", 1.0, 0.3333, 0.4655], ["Ga", 0.1667, 0.6667, 0.4245], ["Ga", 0.3333, 1.0, 0.4245], ["Ga", 0.1667, 0.1667, 0.4245], ["Ga", 0.3333, 0.5, 0.4245], ["Ga", 0.5, 0.8333, 0.4245], ["Ga", 0.5, 0.3333, 0.4245], ["Ga", 0.6667, 0.6667, 0.4245], ["Ga", 0.8333, 1.0, 0.4245], ["Ga", 0.6667, 0.1667, 0.4245], ["Ga", 0.8333, 0.5, 0.4245], ["Ga", 0.0, 0.8333, 0.4245], ["Ga", 1.0, 0.3333, 0.4245], ["N", 0.0, 0.5, 0.4111], ["N", 0.1667, 0.8333, 0.4111], ["N", 0.0, 0.0, 0.4111], ["N", 0.1667, 0.3333, 0.4111], ["N", 0.3333, 0.6667, 0.4111], ["N", 0.3333, 0.1667, 0.4111], ["N", 0.5, 0.5, 0.4111], ["N", 0.6667, 0.8333, 0.4111], ["N", 0.5, 0.0, 0.4111], ["N", 0.6667, 0.3333, 0.4111], ["N", 0.8333, 0.6667, 0.4111], ["N", 0.8333, 0.1667, 0.4111], ["Ga", 0.0, 0.5, 0.3701], ["Ga", 0.1667, 0.8333, 0.3701], ["Ga", 0.0, 0.0, 0.3701], ["Ga", 0.1667, 0.3333, 0.3701], ["Ga", 0.3333, 0.6667, 0.3701], ["Ga", 0.3333, 0.1667, 0.3701], ["Ga", 0.5, 0.5, 0.3701], ["Ga", 0.6667, 0.8333, 0.3701], ["Ga", 0.5, 0.0, 0.3701], ["Ga", 0.6667, 0.3333, 0.3701], ["Ga", 0.8333, 0.6667, 0.3701], ["Ga", 0.8333, 0.1667, 0.3701], ["N", 0.1667, 0.6667, 0.3567], ["N", 0.3333, 1.0, 0.3567], ["N", 0.1667, 0.1667, 0.3567], ["N", 0.3333, 0.5, 0.3567], ["N", 0.5, 0.8333, 0.3567], ["N", 0.5, 0.3333, 0.3567], ["N", 0.6667, 0.6667, 0.3567], ["N", 0.8333, 1.0, 0.3567], ["N", 0.6667, 0.1667, 0.3567], ["N", 0.8333, 0.5, 0.3567], ["N", 0.0, 0.8333, 0.3567], ["N", 1.0, 0.3333, 0.3567], ["H", 0.3333, 1.0, 0.3353], ["H", 0.1667, 0.1667, 0.3353], ["H", 0.3333, 0.5, 0.3353], ["H", 0.5, 0.8333, 0.3353], ["H", 0.6667, 0.6667, 0.3353], ["H", 0.6667, 0.1667, 0.3353], ["H", 0.8333, 0.5, 0.3353], ["H", 0.0, 0.8333, 0.3353], ["H", 1.0, 0.3333, 0.3353], ["Ga", 0.0003, 0.5017, 0.0006], ["Ga", 0.1669, 0.8321, 0.0017], ["Ga", 0.9976, 0.9955, 0.0016], ["Ga", 0.1645, 0.3314, 0.0008], ["Ga", 0.3414, 0.6714, 0.9974], ["Ga", 0.3321, 0.1647, 1.0], ["Ga", 0.4988, 0.4986, 0.0011], ["Ga", 0.668, 0.8318, 0.0015], ["Ga", 0.501, 0.0049, 0.0008], ["Ga", 0.6664, 0.3359, 0.9987], ["Ga", 0.8269, 0.6628, 0.0], ["Ga", 0.8311, 0.1687, 0.9989], ["N", 0.1717, 0.6659, 0.0129], ["N", 0.3324, 0.0, 0.0141], ["N", 0.1661, 0.1652, 0.0136], ["N", 0.331, 0.5006, 0.0126], ["N", 0.5026, 0.8381, 0.0132], ["N", 0.4976, 0.3297, 0.0135], ["N", 0.6642, 0.6645, 0.015], ["N", 0.8338, 0.0037, 0.0132], ["N", 0.6681, 0.1707, 0.0132], ["N", 0.8337, 0.5003, 0.0134], ["N", 0.9973, 0.8282, 0.0138], ["N", 0.998, 0.3333, 0.0131], ["Ga", 0.168, 0.6662, 0.054], ["Ga", 0.3335, 0.0005, 0.0547], ["Ga", 0.1672, 0.1667, 0.0545], ["Ga", 0.3331, 0.5008, 0.0539], ["Ga", 0.4998, 0.8337, 0.0542], ["Ga", 0.5, 0.3326, 0.0542], ["Ga", 0.6667, 0.6662, 0.055], ["Ga", 0.8333, 0.0012, 0.0543], ["Ga", 0.6673, 0.1678, 0.0541], ["Ga", 0.8331, 0.5, 0.0541], ["Ga", 0.9992, 0.8319, 0.0546], ["Ga", 0.9993, 0.3331, 0.0542], ["N", 0.0, 0.5, 0.0678], ["N", 0.1667, 0.8333, 0.0678], ["N", 0.0, 0.0, 0.0678], ["N", 0.1667, 0.3333, 0.0678], ["N", 0.3333, 0.6667, 0.0678], ["N", 0.3333, 0.1667, 0.0678], ["N", 0.5, 0.5, 0.0678], ["N", 0.6667, 0.8333, 0.0678], ["N", 0.5, 0.0, 0.0678], ["N", 0.6667, 0.3333, 0.0678], ["N", 0.8333, 0.6667, 0.0678], ["N", 0.8333, 0.1667, 0.0678], ["Ga", 0.0, 0.5, 0.1088], ["Ga", 0.1667, 0.8333, 0.1088], ["Ga", 0.0, 0.0, 0.1088], ["Ga", 0.1667, 0.3333, 0.1088], ["Ga", 0.3333, 0.6667, 0.1088], ["Ga", 0.3333, 0.1667, 0.1088], ["Ga", 0.5, 0.5, 0.1088], ["Ga", 0.6667, 0.8333, 0.1088], ["Ga", 0.5, 0.0, 0.1088], ["Ga", 0.6667, 0.3333, 0.1088], ["Ga", 0.8333, 0.6667, 0.1088], ["Ga", 0.8333, 0.1667, 0.1088], ["N", 0.1667, 0.6667, 0.1222], ["N", 0.3333, 1.0, 0.1222], ["N", 0.1667, 0.1667, 0.1222], ["N", 0.3333, 0.5, 0.1222], ["N", 0.5, 0.8333, 0.1222], ["N", 0.5, 0.3333, 0.1222], ["N", 0.6667, 0.6667, 0.1222], ["N", 0.8333, 1.0, 0.1222], ["N", 0.6667, 0.1667, 0.1222], ["N", 0.8333, 0.5, 0.1222], ["N", 0.0, 0.8333, 0.1222], ["N", 1.0, 0.3333, 0.1222], ["Ga", 0.1667, 0.6667, 0.1632], ["Ga", 0.3333, 1.0, 0.1632], ["Ga", 0.1667, 0.1667, 0.1632], ["Ga", 0.3333, 0.5, 0.1632], ["Ga", 0.5, 0.8333, 0.1632], ["Ga", 0.5, 0.3333, 0.1632], ["Ga", 0.6667, 0.6667, 0.1632], ["Ga", 0.8333, 1.0, 0.1632], ["Ga", 0.6667, 0.1667, 0.1632], ["Ga", 0.8333, 0.5, 0.1632], ["Ga", 0.0, 0.8333, 0.1632], ["Ga", 1.0, 0.3333, 0.1632], ["N", 0.0, 0.5, 0.1766], ["N", 0.1667, 0.8333, 0.1766], ["N", 0.0, 0.0, 0.1766], ["N", 0.1667, 0.3333, 0.1766], ["N", 0.3333, 0.6667, 0.1766], ["N", 0.3333, 0.1667, 0.1766], ["N", 0.5, 0.5, 0.1766], ["N", 0.6667, 0.8333, 0.1766], ["N", 0.5, 0.0, 0.1766], ["N", 0.6667, 0.3333, 0.1766], ["N", 0.8333, 0.6667, 0.1766], ["N", 0.8333, 0.1667, 0.1766], ["Ga", 0.0, 0.5, 0.2176], ["Ga", 0.1667, 0.8333, 0.2176], ["Ga", 0.0, 0.0, 0.2176], ["Ga", 0.1667, 0.3333, 0.2176], ["Ga", 0.3333, 0.6667, 0.2176], ["Ga", 0.3333, 0.1667, 0.2176], ["Ga", 0.5, 0.5, 0.2176], ["Ga", 0.6667, 0.8333, 0.2176], ["Ga", 0.5, 0.0, 0.2176], ["Ga", 0.6667, 0.3333, 0.2176], ["Ga", 0.8333, 0.6667, 0.2176], ["Ga", 0.8333, 0.1667, 0.2176], ["N", 0.1667, 0.6667, 0.231], ["N", 0.3333, 1.0, 0.231], ["N", 0.1667, 0.1667, 0.231], ["N", 0.3333, 0.5, 0.231], ["N", 0.5, 0.8333, 0.231], ["N", 0.5, 0.3333, 0.231], ["N", 0.6667, 0.6667, 0.231], ["N", 0.8333, 1.0, 0.231], ["N", 0.6667, 0.1667, 0.231], ["N", 0.8333, 0.5, 0.231], ["N", 0.0, 0.8333, 0.231], ["N", 1.0, 0.3333, 0.231], ["H", 0.3333, 1.0, 0.2524], ["H", 0.1667, 0.1667, 0.2524], ["H", 0.3333, 0.5, 0.2524], ["H", 0.5, 0.8333, 0.2524], ["H", 0.6667, 0.6667, 0.2524], ["H", 0.6667, 0.1667, 0.2524], ["H", 0.8333, 0.5, 0.2524], ["H", 0.0, 0.8333, 0.2524], ["H", 1.0, 0.3333, 0.2524], ["O", 0.8385, 0.6157, 0.8458], ["Nb", 0.5516, 0.7671, 0.9352], ["O", 0.0669, 0.441, 0.7236], ["O", 0.501, 0.4898, 0.9634], ["O", 0.6526, 0.8127, 0.6249], ["O", 0.9916, 0.7559, 0.9208], ["O", 0.8214, 0.8945, 0.9157], ["O", 0.7219, 0.3949, 0.7984], ["Nb", 0.671, 0.9314, 0.712], ["O", 0.8649, 0.3157, 0.7637], ["O", 0.0294, 0.3437, 0.9086], ["O", 0.9588, 0.4706, 0.6247], ["Ga", 0.113, 0.5143, 0.6884], ["O", 0.2563, 0.7864, 0.7986], ["Nb", 0.8143, 0.8217, 0.6487], ["O", 0.5003, 0.0496, 0.963], ["O", 0.0128, 0.921, 0.7476], ["Ga", 0.8446, 0.4708, 0.8285], ["O", 0.1897, 0.8302, 0.9633], ["Ga", 0.7109, 0.8608, 0.7987], ["Ga", 0.875, 0.7407, 0.7591], ["O", 0.5001, 0.1641, 0.6715], ["O", 0.0373, 0.5323, 0.8244], ["Ga", 0.1433, 0.6742, 0.7695], ["O", 0.506, 0.3416, 0.9146], ["Nb", 0.6221, 0.4763, 0.9376], ["O", 0.187, 0.651, 0.9173], ["Ga", 0.9548, 0.9904, 0.8898], ["Ga", 0.1521, 0.725, 0.8329], ["Ga", 0.9465, 0.0508, 0.7488], ["O", 0.537, 0.8226, 0.8031], ["Ga", 0.2029, 0.9582, 0.7447], ["Ga", 0.9999, 0.3417, 0.9444], ["O", 0.3029, 0.4062, 0.8747], ["O", 0.4281, 0.7205, 0.8953], ["Ga", 0.1856, 0.4146, 0.7472], ["O", 0.4776, 0.4776, 0.6264], ["O", 0.1502, 0.3547, 0.627], ["O", 0.2501, 0.3853, 0.8149], ["O", 0.1842, 0.789, 0.7402], ["O", 0.4231, 0.8791, 0.6644], ["Ga", 0.3247, 0.4747, 0.645], ["O", 0.5484, 0.0235, 0.6221], ["O", 0.6248, 0.0799, 0.7155], ["O", 0.102, 0.6491, 0.6702], ["O", 0.9544, 0.8523, 0.8693], ["O", 0.1016, 0.7035, 0.8717], ["Ga", 0.8879, 0.7911, 0.8308], ["O", 0.7197, 0.926, 0.6722], ["O", 0.8602, 0.7717, 0.681], ["Ga", 0.1336, 0.2878, 0.8895], ["O", 0.4281, 0.3145, 0.8035], ["O", 0.2974, 0.1335, 0.9607], ["Ga", 0.8888, 0.2844, 0.7144], ["Ga", 0.9754, 0.1074, 0.8298], ["O", 0.1599, 0.5163, 0.7754], ["O", 0.8847, 0.1209, 0.7202], ["Nb", 0.5076, 0.3385, 0.6582], ["O", 0.3289, 0.6445, 0.6263], ["O", 0.1188, 0.2313, 0.7608], ["O", 0.8406, 0.1537, 0.6248], ["Ga", 0.9256, 0.6813, 0.8833], ["O", 0.0041, 0.9802, 0.9632], ["Ga", 0.4319, 0.5933, 0.7058], ["O", 0.9421, 0.6099, 0.7702], ["Ga", 0.0727, 0.6726, 0.9407], ["O", 0.7752, 0.3453, 0.8571], ["O", 0.8237, 0.1973, 0.9594], ["O", 0.3947, 0.052, 0.8202], ["O", 0.6675, 0.3625, 0.9608], ["O", 0.8102, 0.656, 0.9615], ["O", 0.5999, 0.944, 0.9246], ["Ga", 0.7145, 0.5908, 0.699], ["O", 0.8274, 0.9255, 0.831], ["O", 0.5767, 0.271, 0.7561], ["O", 0.3824, 0.1701, 0.6274], ["Ga", 0.2138, 0.9953, 0.8101], ["Nb", 0.6429, 0.3356, 0.8823], ["Ga", 0.1439, 0.1446, 0.947], ["Ga", 0.8274, 0.5097, 0.6397], ["O", 0.3465, 0.335, 0.6662], ["O", 0.131, 0.1058, 0.8168], ["O", 0.2381, 0.8636, 0.6265], ["O", 0.6595, 0.3662, 0.6247], ["O", 0.6857, 0.8176, 0.9639], ["O", 0.1259, 0.2917, 0.9625], ["Nb", 0.7791, 0.4247, 0.7575], ["Ga", 0.8852, 0.8208, 0.9413], ["O", 0.9615, 0.9594, 0.6292], ["O", 0.5043, 0.314, 0.8581], ["O", 0.5349, 0.5848, 0.8477], ["O", 0.2903, 0.5467, 0.6782], ["O", 0.8294, 0.0312, 0.7793], ["Nb", 0.5329, 0.197, 0.7159], ["Ga", 0.4153, 0.4048, 0.8369], ["O", 0.7597, 0.8672, 0.735], ["O", 0.725, 0.4832, 0.6705], ["O", 0.1227, 0.1303, 0.9099], ["O", 0.0123, 0.5043, 0.9613], ["Ga", 0.528, 0.2185, 0.7983], ["O", 0.6172, 0.1084, 0.7993], ["Ga", 0.1103, 0.4254, 0.8097], ["O", 0.7629, 0.5199, 0.9015], ["Ga", 0.4043, 0.0256, 0.6436], ["O", 0.3314, 0.9453, 0.9093], ["O", 0.7709, 0.3575, 0.7188], ["O", 0.0661, 0.8262, 0.8193], ["Ga", 0.656, 0.1204, 0.9378], ["O", 0.6418, 0.2013, 0.9065], ["O", 0.3991, 0.7012, 0.9601], ["Ga", 0.9712, 0.3128, 0.6398], ["Ga", 0.3291, 0.9935, 0.9455], ["Nb", 0.2922, 0.7818, 0.89], ["O", 0.3487, 0.0756, 0.7215], ["O", 0.3594, 0.4817, 0.7353], ["Ga", 0.4448, 0.911, 0.8135], ["O", 0.265, 0.0785, 0.7749], ["O", 0.5738, 0.6221, 0.9151], ["O", 0.9593, 0.3413, 0.6766], ["O", 0.9957, 0.1437, 0.8674], ["Ga", 0.4633, 0.582, 0.8814], ["Ga", 0.7973, 0.1737, 0.7899], ["Ga", 0.5861, 0.9127, 0.6457], ["O", 0.3384, 0.814, 0.8498], ["O", 0.9489, 0.2489, 0.8151], ["Ga", 0.2581, 0.733, 0.6494], ["O", 0.577, 0.6152, 0.6841], ["O", 0.8275, 0.6732, 0.6257], ["Ga", 0.244, 0.24, 0.7892], ["O", 0.5336, 0.3559, 0.7017], ["O", 0.4962, 0.7815, 0.7145], ["O", 0.7603, 0.5875, 0.7359], ["O", 0.7945, 0.751, 0.7923]]}, "definitions": "The barrier for holes is the channel's valence edge less the insulator's, and that for electrons is the insulator's conduction edge less the channel's. By our own rule, the glass's valence edge passes over one filled level for every 20 anions, which in oxides usually puts it 0.2 to 0.7 eV under the highest, and with nitrogen can put it further. Its conduction edge passes over up to as many empty levels that are spread over fewer than ten atoms.", "run_times": ["r²SCAN and HSE06 on the channel's crystal (4 atoms): 11 s on 16 vCPUs (Intel Xeon).", "melt, quench and vibrations of the glass with PET-MAD, 6 runs (119 atoms): 2,538 to 2,994 s each on 4 vCPUs (AMD EPYC).", "r²SCAN relaxation of the glass in the DFT code, 6 runs (119 atoms): 226 to 784 s each on 16 vCPUs (AMD EPYC).", "levels of the glass in the DFT code, once with HSE06 and twice with dielectric-dependent PBE0, 6 runs (119 atoms): 378 to 863 s each on 16 vCPUs (AMD EPYC, Intel Xeon).", "melt and quench of the insulator on the channel with PET-MAD, 10 runs (301 atoms): 961 to 3,075 s each on 16 vCPUs (AMD EPYC, Intel Xeon).", "r²SCAN relaxation of the stack in the DFT code, 10 runs (391 atoms): 433 to 1,343 s each on 16 vCPUs (AMD EPYC, Intel Xeon)."]}